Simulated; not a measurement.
{"formula": "GdPSe2S2", "space_group": "P-1", "property": "Mössbauer parameters", "of": {"nucleus": "155Gd"}, "method": {"name": "r²SCAN+rVV10", "program": "dft", "known_error": "In our tests its isomer shifts missed 17 measured ones by 0.02 mm/s on average, of a range of 0.7."}, "notes": ["The parameters are for atoms at rest. Velocities are for the γ ray of 86.5 keV. The coupling is eQVzz, for the ground level's tabulated quadrupole moment Q of +1270 mb (Stone, IAEA, INDC(NDS)-0833, 2021).", "The isomer shift is against a source in SmPd₃, from the density at the nucleus by a straight line that is fitted to the measured shifts of 17 sites. Thirteen of those sites are in closely related silicides, and none is in an oxide. In our tests on three metals, Vzz was 0.4 to 1.6 times the measured one.", "Spin–orbit coupling is left out, which can move the gradients at and beside Gd. In our tests it moved some heavy elements' by next to nothing, and Bi's in Bi₂Se₃ by over half.", "The gradients are those of the magnetic state, whose order, uneven filling of the orbitals or slight distortion can give a site a gradient or an asymmetry that the structure's symmetry forbids.", "The remaining notes are on the crystal's structure and ground state.", "The gap in r²SCAN+rVV10 is typically 20 to 30% too narrow, by our tests.", "r²SCAN+rVV10 can choose the wrong magnetic order, or give one to a crystal that really has none."], "caution": "The crystal's structure or ground state is in some doubt; see the notes after the results.", "structure": {"cell": {"a": 6.568, "b": 6.722, "c": 6.89, "alpha": 86.52, "beta": 86.98, "gamma": 85.34}, "sites": [["Gd", "2i", 0.2074, 0.2112, 0.0677], ["P", "2i", 0.3025, 0.7617, 0.7925], ["Se", "2i", 0.1092, 0.5164, 0.742], ["Se", "2i", 0.3733, 0.7617, 0.1059], ["S", "2i", 0.1036, 0.0107, 0.7408], ["S", "2i", 0.4427, 0.247, 0.3804]], "relaxed_in": "r²SCAN+rVV10", "starting_structure": "a calculated one from the Open Quantum Materials Database"}, "values": {"sites": {"Gd": {"isomer_shift_mm_per_s": 0.56, "quadrupole_coupling_mm_per_s": -3.33, "Vzz_1e21_V_per_m2": -7.57, "asymmetry": 0.77, "Vzz_axis": "at 33° to its shortest bond (to S)"}}}, "ground_state": {"method": "r²SCAN+rVV10", "program": "dft", "energy_above_hull_meV_per_atom": 11, "magnetic_order": "antiferromagnetic", "kind_of_order_is_decided_in_this_method": false}, "notes_on_the_results": {"notes": ["No hyperfine field is given, since in our tests at Eu and Gd its contact part was 3 to 8 times the whole measured field.", "The remaining notes are on the crystal's structure and ground state.", "The magnetic order is undecided, since the lowest states are too close to rank with confidence.", "The gap depends on the order: in r²SCAN+rVV10 and on the same k-points, another state, with a net moment of 7.0 μB per formula unit, has a gap that is 0.11 eV narrower."]}, "run_times": {"this_property": ["r²SCAN+rVV10 single point with electric field gradients (24 atoms, 64 k-points, spin-polarised): 13 min on 16 vCPUs (Intel Xeon)."]}}